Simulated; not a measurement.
{"formula": "CaNi2Ge", "space_group": "Pmmn", "property": "orbital make-up of the electronic states", "method": {"name": "r²SCAN, with Löwdin's projections of the states", "program": "our DFT code", "known_error": "In our tests on 61 crystals, our DFT code and VASP agreed within 0.05 eV on a centre and 1 point on a share nine times in ten, but another choice of orbitals often changes a share by 10 to 60% of itself, and typically moves a centre by 0.1 eV, or by 0.3 for an early metal's d and 0.7 for a metal's p."}, "notes": ["Our DFT code projects the states on free atoms' orbitals, made orthogonal by Löwdin's method, and our own script averages over energy, so counts and shares are approximate.", "A shell's centre is the mean energy of the middle 80% of its filled states, over all its element's atoms, and its marks are the means around their 10% and 90% points. Its count includes its share of the bonds, so a formally empty shell has one too.", "Energies are from the Fermi level, and states are counted down to −12 eV, or −17 for Ge 4s and Ge 4p. A shell may have gaps between its marks, so its centre is a mean and needn't be a level. Weight in a distant band can pull a mark far out, and the centre too.", "Densities of states are of both spins, and are converged to about 5%, except beside narrow peaks and in dips. Those at the Fermi level are averaged over about 0.1 eV, so beside a steep edge they take in its tail.", "The rest of the states lies in shells that aren't named, such as most elements' outer s, or in no orbital, as between the atoms. Most metals' empty p shells aren't projected on, so their neighbours' counts and shares take in part of that weight.", "The empty d shell of Ca is projected on for the shares, and not for the counts.", "The d shell of Ca is wide enough to take in part of the neighbours' states, so its weight at the Fermi level can be too high."], "caution": "The crystal's structure or ground state is in some doubt; see the notes after the results.", "structure": {"origin_choice": 2, "cell": {"a": 4.051, "b": 6.479, "c": 5.321}, "sites": [["Ca", "2a", 0.25, 0.25, 0.1258], ["Ni", "4e", 0.25, 0.0615, 0.6097], ["Ge", "2b", 0.25, 0.75, 0.3756]], "relaxed_in": "r²SCAN", "starting_structure": "a calculated one from the Alexandria database"}, "values": {"filled_shells": {"Ni 3d": {"electrons_per_atom": 9.0, "centre_eV": -1.99, "lower_mark_eV": -3.5, "upper_mark_eV": -1.0}, "Ge 4s": {"electrons_per_atom": 1.5, "centre_eV": -9.59, "lower_mark_eV": -10.6, "upper_mark_eV": -5.5}, "Ge 4p": {"electrons_per_atom": 3.6, "centre_eV": -3.66, "lower_mark_eV": -5.6, "upper_mark_eV": -1.0}}, "states_at_the_fermi_level_per_eV_per_atom": 0.43, "mean_states_per_eV_per_atom_in_ranges_from_the_fermi_level": {"−1.5 to 0 eV": 1.15, "−0.3 to 0 eV": 0.33, "0 to 0.3 eV": 0.56, "0 to 1.5 eV": 0.55}, "shares_at_the_fermi_level_percent": {"Ni 3d": 53, "Ge 4p": 21, "Ca 3d": 9, "Ge 4s": 1, "the rest": 15}, "states_at_the_fermi_level_per_eV_per_atom_of_its_element": {"Ca 3d": 0.16, "Ni 3d": 0.46, "Ge 4s": 0.024, "Ge 4p": 0.36}}, "ground_state": {"method": "r²SCAN", "program": "our DFT code", "energy_above_hull_meV_per_atom": 8, "magnetic_order": "none"}, "notes_on_the_results": {"notes": ["Within 1.5 eV of the Fermi level the density of states, per eV and atom and averaged over about 0.1 eV, is highest (2.88) at −1.15 eV. It stays above half of that from −2.12 to −0.88 eV, which reaches beyond those 1.5 eV. Within 1.5 eV of the Fermi level it is lowest (0.32) at −0.25 eV.", "The remaining notes are on the crystal's structure and ground state.", "Another structure of this formula, one built by analogy with a form of CaNi₂Si, in space group P6_3/mmc, lies 7 meV per atom below the crystal."]}, "run_times": {"this_property": ["Our DFT code, r²SCAN single point with density of states, 2 runs (8 atoms, 378 k-points, 2,080-point k-mesh for the density of states): 24 to 28 s each on 16 vCPUs (AMD EPYC).", "Of these, the runs added for the analysis of the shells (methods run: r²SCAN) used 6.4 vCPU-minutes.", "Of these, the runs added for the analysis of the Fermi level (methods run: r²SCAN) used 7.5 vCPU-minutes.", "A calculation may also rest on runs that weren't added for it."]}}